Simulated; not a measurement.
{"formula": "C8H9NO9Zn", "space_group": "P-1", "property": "band gap under pressure", "method": {"name": "r²SCAN+rVV10, from cells of slightly less and more volume with the shape and atoms relaxed, at 0 K", "program": "dft", "known_error": "In our tests of r²SCAN on nine mostly stiff crystals without moments, the gap's dE/d ln V was on average 1.0 eV from the measured one and its dE/dP 7 meV per GPa, though a soft crystal's error per GPa can be many times that."}, "notes": ["Its molecules, chains or layers are only weakly bound to one another, so the modulus, and any slope per GPa, is rough.", "The remaining notes are on the crystal's structure and ground state.", "The gap in r²SCAN+rVV10 is typically 20 to 30% too narrow, by our tests."], "caution": "Some of these results are doubtful; see the notes after them.", "structure": {"cell": {"a": 6.878, "b": 7.21, "c": 10.612, "alpha": 97.47, "beta": 91.79, "gamma": 100.31}, "sites": [["N", "2i", 0.158, 0.139, 0.0931], ["H", "2i", 0.029, 0.4887, 0.3384], ["H", "2i", 0.0942, 0.1369, 0.44], ["H", "2i", 0.135, 0.3389, 0.5263], ["H", "2i", 0.1934, 0.9452, 0.2744], ["H", "2i", 0.1818, 0.513, 0.1004], ["H", "2i", 0.2501, 0.4726, 0.3171], ["H", "2i", 0.2738, 0.005, 0.8679], ["H", "2i", 0.2862, 0.6993, 0.925], ["H", "2i", 0.3509, 0.0999, 0.3542], ["Zn", "2i", 0.2645, 0.7789, 0.4863], ["C", "2i", 0.2239, 0.4448, 0.011], ["C", "2i", 0.2242, 0.2502, 0.993], ["C", "2i", 0.2773, 0.1566, 0.8807], ["C", "2i", 0.2821, 0.547, 0.9125], ["C", "2i", 0.3279, 0.2589, 0.7807], ["C", "2i", 0.3324, 0.4556, 0.797], ["C", "2i", 0.3752, 0.1539, 0.6574], ["C", "2i", 0.3862, 0.5759, 0.693], ["O", "2i", 0.0351, 0.2262, 0.4975], ["O", "2i", 0.055, 0.2035, 0.1732], ["O", "2i", 0.16, 0.5633, 0.3308], ["O", "2i", 0.2055, 0.9809, 0.0917], ["O", "2i", 0.244, 0.9915, 0.3614], ["O", "2i", 0.2475, 0.5754, 0.6107], ["O", "2i", 0.3218, 0.9763, 0.6428], ["O", "2i", 0.4449, 0.3251, 0.2995], ["O", "2i", 0.4646, 0.251, 0.5789]], "relaxed_in": "r²SCAN+rVV10", "starting_structure": "a measured one from the Crystallography Open Database"}, "values": {"gap_slope_with_pressure_meV_per_GPa": -34.5, "gap_slope_with_log_volume_eV": 0.92, "least_direct_gap_slope_with_log_volume_eV": 1.35, "hydrostatic_bulk_modulus_GPa": 26.6}, "ground_state": {"method": "r²SCAN+rVV10", "program": "dft", "energy_above_hull_meV_per_atom": 247, "band_gap_eV": 2.62, "magnetic_order": "none"}, "notes_on_the_results": {"notes": ["With 2% less and more volume (steps of 0.02 in ln V), and the shape and atoms relaxed, the pressure changes by +0.57 and −0.49 GPa, which is a bulk modulus of 26.6 GPa. Each 1% of volume changes a by 0.48%, b by 0.25% and c by 0.26%, and the angles too.", "The r²SCAN+rVV10 gap changes by −20 meV when squeezed and by +17 meV when stretched, so dE/d ln V is 0.92 eV and dE/dP is −34.5 meV per GPa.", "The least direct gap changes by −28 meV when squeezed and by +26 meV when stretched, so its dE/d ln V is 1.35 eV and its dE/dP is −50.6 meV per GPa.", "A slope of under 1 eV in the volume is within the method's error, so even its sign is unsure.", "The remaining notes are on the crystal's structure and ground state.", "Its volume ends 6% smaller than in the measured structure from which it began. The calculation leaves out thermal and zero-point expansion."]}, "run_times": {"this_property": ["r²SCAN+rVV10 relaxation in a fixed cell, 11 runs (56 atoms, 80 k-points): from 58 s (1 step) to 3.2 min (7 steps) on 16 vCPUs (Intel Xeon), summing to 22 min.", "r²SCAN+rVV10 single point with band energies, 3 runs (56 atoms, 24 k-points): from 24 s (bands at 38 k-points) to 33 s (bands at 37 k-points) on 16 vCPUs (Intel Xeon), summing to 83 s.", "Together these used 6.3 vCPU-hours."]}}